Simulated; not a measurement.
{"formula": "MgAuF6", "space_group": "R-3", "property": "electronic permittivity and Born charges", "method": {"name": "HSE06 perturbation theory, with the ions held, on the structure from r²SCAN, in its magnetic order and averaged over that order's domains", "program": "dft", "known_error": "In our tests of HSE06 on 15 magnetic insulators, beside four in which it gave no value or didn't finish, the electronic permittivity was typically 6% from the measured one, and no crystal's mean error was much over 10%, except in two compounds of Eu, whose values were 20 and 51% too high, but no tested crystal had a moment on a 4d or 5d metal."}, "notes": ["The indices and the reflectance, at normal incidence, hold well below the gap and above the vibrations, and the polarisability is by Clausius and Mossotti's relation. A single permittivity is a mean over directions, and the single index and the reflectance follow from the mean electronic permittivity. The principal indices are listed lowest first, and the birefringence is their spread.", "Tensors have x along a and y in the plane of a and b, and a Born tensor is that of the atom at its site's listed position, with a row for each direction of the field.", "The structure's stability wasn't tested in HSE06.", "The values leave out spin–orbit coupling.", "The remaining notes are on the crystal's structure and ground state.", "r²SCAN can choose the wrong magnetic order, or give one to a crystal that really has none."], "caution": "Some of these results are doubtful; see the notes after them.", "structure": {"cell": {"a": 5.019, "c": 13.962}, "sites": [["Mg", "3a", 0, 0, 0], ["Au", "3b", 0, 0, 0.5], ["F", "18f", 0.0001, 0.3526, 0.7492]], "relaxed_in": "r²SCAN", "starting_structure": "a calculated one from the Alexandria database"}, "values": {"electronic_permittivity": 2.8, "refractive_index": 1.67, "principal_refractive_indices": [1.666, 1.666, 1.691], "birefringence": 0.025, "reflectance_below_the_gap": 0.064, "electronic_polarisability_Å3_per_formula_unit": 9.1, "electronic_permittivity_tensor": [[2.77, 0, 0], [0, 2.77, 0], [0, 0, 2.86]], "born_charges_e": [{"site": "Mg", "mean": 2.62, "tensor": [[2.45, 0.77, 0], [-0.77, 2.45, 0], [0, 0, 2.96]]}, {"site": "Au", "mean": 3.11, "tensor": [[3.13, -0.05, 0], [0.05, 3.13, 0], [0, 0, 3.06]]}, {"site": "F", "mean": -0.96, "tensor": [[-1.25, -0.35, 0.67], [-0.11, -0.61, 0.17], [0.58, 0.28, -1.0]]}]}, "ground_state": {"method": "r²SCAN", "program": "dft", "energy_above_hull_meV_per_atom": 66, "magnetic_order": "ferromagnetic", "kind_of_order_is_decided_in_this_method": false}, "notes_on_the_results": {"notes": ["Where the gap without exact exchange is narrow or closed, as it is here, HSE06's electronic permittivity can be far off.", "The remaining notes are on the crystal's structure and ground state.", "The magnetic order is undecided, since the lowest states are too close to rank with confidence.", "A distortion to a lower symmetry strains the crystal by up to 2.7% and shifts atoms by up to 0.08 Å, which is averaged out in the structure that is given.", "Without a U, the gap in r²SCAN of a compound with moments on an open d shell can be several times too narrow."]}, "run_times": {"this_property": ["HSE06 single point (8 atoms, 100 k-points, spin-polarised): 26 s on 16 vCPUs (Intel Xeon).", "HSE06 DFPT permittivity and Born charges with their ground state (8 atoms, 100 k-points, further k-points of its own for the field's response, spin-polarised): 4.6 min on 32 vCPUs (Intel Xeon).", "Together these used 2.6 vCPU-hours."]}}